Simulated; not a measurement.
{"formula": "Nb3MoGa", "space_group": "Imma", "property": "optical response and colour of a metal", "method": {"name": "r²SCAN", "program": "dft", "known_error": "In our tests on 21 metals, its reflectance near 633 nm missed the measured one by 4 percentage points in the median, but by 19 to 28 in copper, TiN and AuAl₂, and in an earlier test by 38 in VN."}, "notes": ["The spectrum is that of independent particles, without local fields or spin–orbit coupling. The free electrons' damping isn't calculated, but taken as 0.1 eV. The transitions between bands are smeared by 0.1 eV, and their lifetimes, which would smooth peaks and dips, are left out.", "A reflectance is a flat surface's at normal incidence, and the colour is that of its mirror reflection in daylight. They and ε are means over polarisations. The film is free-standing and has that mean ε, and the sunlight is AM1.5G. The sphere is far smaller than the wavelength, and a value for a range is a mean over photon energy.", "The lowest plasmon is taken as the first energy at which ε₁ rises through zero with an ε₂ under 2, or under 5 if that zero is sharp. The strongest peak of energy loss can lie far higher. Over 8 eV ε₁ often grazes zero, so the plasmon can be many eV wide, and another zero could have counted. Its energy hasn't been tested against measurement."], "values": {"unscreened_plasma_energy_of_free_electrons_eV": 2.8, "least_unscreened_plasma_energy_over_polarisations_eV": 2.45, "polarisation_of_plasmon_and_onset": "along c", "lowest_plasmon_eV": 10.54, "interband_onset_eV": null, "reflectance_percent": {"450 nm": 58, "550 nm": 64, "633 nm": 64, "650 nm": 64}, "permittivity_at_633_nm": {"ε1": -1.1, "ε2": 39}, "interband_ε2": {"0.5 eV": 79, "0.75 eV": 71, "1 eV": 51, "1.25 eV": 46, "1.5 eV": 44, "2 eV": 38, "3 eV": 23, "5 eV": 14}, "plasmonic_quality_−ε1/ε2_at_633_nm": 0.03, "colour_CIELAB": {"L*": 84, "a*": -1, "b*": 5, "C*": 5}, "sunlight_absorbed_by_an_opaque_piece_percent": 36, "daylight_through_a_10_nm_film_percent": 12, "width_of_hyperbolic_range_eV": 0.0, "absorption_of_a_small_sphere_in_water_um2_per_um3": {"400 to 700 nm": 9.6, "700 to 1350 nm": 3.0}, "mean_interband_ε2_from_800_to_2500_nm": 57}, "structure": {"cell": {"a": 4.731, "b": 15.029, "c": 9.483}, "sites": [["Nb", "8h", 0, 0.0507, 0.1276], ["Nb", "8h", 0, 0.1538, 0.8725], ["Nb", "8h", 0, 0.1546, 0.3776], ["Mo", "8h", 0, 0.0543, 0.6235], ["Ga", "4e", 0, 0.25, 0.1249], ["Ga", "4e", 0, 0.25, 0.6249]], "relaxed_in": "r²SCAN", "starting_structure": "a calculated one from the Alexandria database"}, "ground_state": {"method": "r²SCAN", "program": "dft", "energy_above_hull_meV_per_atom": 105, "magnetic_order": "none"}, "notes_on_the_results": {"notes": ["The free electrons' plasma energy is 2.80 eV (3.0 along a, 2.4 along b and 3.0 along c). The plasmon is given for light polarised along c, where the crystal conducts best. That polarisation's ε₁ first rises through zero at 0.52 eV, but with an ε₂ of 78 that is too damped to count as a plasmon. The lowest zero that is sharp, or has little loss, is the plasmon at 10.54 eV.", "For light polarised along c, the ε₂ of the transitions between bands is already over 1 at 0.3 eV, the lowest energy that is looked at, so no onset is given. A clear window, in which it stays under 1 just above the plasmon, is looked for only where the plasmon lies under 5 eV.", "At 633 nm, by axis, ε is 2.5 + 40i along a, −7.0 + 38i along b and 1.3 + 38i along c. Depending on the polarisation, it reflects 63% along a, 67% along b and 63% along c, a contrast of 3 points by the unrounded values.", "The absorption of a small sphere of it in water has no strong, clear peak between 0.5 and 5 eV, but rises to 37 μm² per μm³ by 5 eV. The sphere's plasmon needs ε₁ near −3.5 and a small ε₂.", "From 1.71 eV to 2.03 eV, ε₁ is negative for one polarisation and positive for another, and that is the widest of several such stretches. But to count as hyperbolic it has to be larger in size than ε₂ in both, and no such range is 0.05 eV wide. Within that stretch it comes nearest at 1.84 eV, where ε is 5.3 + 40i along a, −6.3 + 44i along b and 4.0 + 40i along c."]}, "run_times": {"this_property": ["r²SCAN single point with independent-particle optics (20 atoms, 189 k-points, 313 bands, k·p interpolation between the k-points): 1.9 min on 16 vCPUs (Intel Xeon)."]}}